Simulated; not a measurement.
{"formula": "Ba10Bi4O3", "space_group": "I4/mmm", "property": "shifts of the vibrations at Γ with pressure", "method": {"name": "harmonic modes at Γ, from force constants by displacements in r²SCAN+rVV10, in cells with 2% less and more volume, with the shape and atoms relaxed", "program": "The DFT code, with our own scripts for the modes and their slopes", "known_error": "In our only test on a metal, Sb, the slope was nearly twice the measured one, while in 14 insulators without moments, half of 62 measured slopes, all under 10 cm⁻¹ per GPa, were met within 0.4."}, "notes": ["A Grüneisen parameter is −d ln ν/d ln V, and a slope is that times the frequency over the bulk modulus, both at zero pressure and 0 K.", "Under 50 cm⁻¹ neither a Grüneisen parameter nor a slope counts as a value, since a small error in the forces can change them much.", "In our tests, two codes' Grüneisen parameters differed by up to 0.15 for lines above 170 cm⁻¹, and mostly by up to 0.4 for those from 90 to 150, and none under 90 was compared. For a line near 90 cm⁻¹ that pressure softens fast, they were −5.9 and −4.4.", "In our tests on 20 non-magnetic metals in r²SCAN, 1.5 times the k-points along each axis changed the highest line's Grüneisen parameter by 3% or less in 18, and by 10 and 14% in the other two.", "The k-points can move a metal's low modes far: in our tests a denser mesh raised one by half in one metal, and made a large imaginary one real in another.", "The vibrations are calculated without spin–orbit coupling, which can shift them with such heavy atoms."], "caution": "Some of these results are doubtful; see the notes after them.", "structure": {"cell": {"a": 5.371, "c": 39.875}, "sites": [["Ba", "4c", 0, 0.5, 0], ["Ba", "4e", 0, 0, 0.0681], ["Ba", "4e", 0, 0, 0.2129], ["Ba", "8g", 0, 0.5, 0.137], ["Bi", "4e", 0, 0, 0.3016], ["Bi", "4e", 0, 0, 0.4321], ["O", "2a", 0, 0, 0], ["O", "4e", 0, 0, 0.1371]], "relaxed_in": "r²SCAN+rVV10", "starting_structure": "a calculated one from the Alexandria database"}, "values": {"highest_mode_slope_cm-1_per_GPa": 10.2, "highest_mode_gruneisen_parameter": 1.58, "least_gruneisen_parameter_of_modes_from_50_cm-1": 0.5, "modes": [{"frequency_cm-1": 24, "symmetry": "Eg", "allowed_in": "Raman", "gruneisen_parameter": null, "slope_cm-1_per_GPa": null, "kinetic_energy_and_motion": "Ba 54%, Bi 44%"}, {"frequency_cm-1": 32, "symmetry": "Eu", "allowed_in": "infrared", "gruneisen_parameter": null, "slope_cm-1_per_GPa": null, "kinetic_energy_and_motion": "Ba 61%, Bi 37%"}, {"frequency_cm-1": 41, "symmetry": "A2u", "allowed_in": "infrared", "gruneisen_parameter": null, "slope_cm-1_per_GPa": null, "kinetic_energy_and_motion": "Ba 72%, Bi 25%"}, {"frequency_cm-1": 48, "symmetry": "Eg", "allowed_in": "Raman", "gruneisen_parameter": null, "slope_cm-1_per_GPa": null, "kinetic_energy_and_motion": "Bi 68%, Ba 32%"}, {"frequency_cm-1": 49, "symmetry": "A1g", "allowed_in": "Raman", "gruneisen_parameter": null, "slope_cm-1_per_GPa": null, "kinetic_energy_and_motion": "Ba 52%, Bi 47%"}, {"frequency_cm-1": 55, "symmetry": "Eu", "allowed_in": "infrared", "gruneisen_parameter": 1.5, "slope_cm-1_per_GPa": 2.1, "kinetic_energy_and_motion": "Ba 93%"}, {"frequency_cm-1": 59, "symmetry": "B2u", "allowed_in": "neither Raman nor infrared", "gruneisen_parameter": 1.6, "slope_cm-1_per_GPa": 2.4, "kinetic_energy_and_motion": "Ba 100%"}, {"frequency_cm-1": 61, "symmetry": "Eu", "allowed_in": "infrared", "gruneisen_parameter": 1.4, "slope_cm-1_per_GPa": 2.1, "kinetic_energy_and_motion": "Ba 63%, Bi 36%"}, {"frequency_cm-1": 62, "symmetry": "B1g", "allowed_in": "Raman", "gruneisen_parameter": 1.1, "slope_cm-1_per_GPa": 1.8, "kinetic_energy_and_motion": "Ba 100%"}, {"frequency_cm-1": 63, "symmetry": "Eg", "allowed_in": "Raman", "gruneisen_parameter": 1.4, "slope_cm-1_per_GPa": 2.2, "kinetic_energy_and_motion": "Ba 99%"}, {"frequency_cm-1": 67, "symmetry": "Eg", "allowed_in": "Raman", "gruneisen_parameter": 1.8, "slope_cm-1_per_GPa": 3.1, "kinetic_energy_and_motion": "Bi 54%, Ba 45%"}, {"frequency_cm-1": 67, "symmetry": "B2u", "allowed_in": "neither Raman nor infrared", "gruneisen_parameter": 0.9, "slope_cm-1_per_GPa": 1.5, "kinetic_energy_and_motion": "Ba 100%"}, {"frequency_cm-1": 68, "symmetry": "Eu", "allowed_in": "infrared", "gruneisen_parameter": 1.7, "slope_cm-1_per_GPa": 2.9, "kinetic_energy_and_motion": "Bi 55%, Ba 44%"}, {"frequency_cm-1": 68, "symmetry": "A2u", "allowed_in": "infrared", "gruneisen_parameter": 2.0, "slope_cm-1_per_GPa": 3.4, "kinetic_energy_and_motion": "Bi 69%, Ba 30%"}, {"frequency_cm-1": 71, "symmetry": "A1g", "allowed_in": "Raman", "gruneisen_parameter": 2.9, "slope_cm-1_per_GPa": 5.3, "kinetic_energy_and_motion": "Ba 62%, Bi 38%"}, {"frequency_cm-1": 72, "symmetry": "A1g", "allowed_in": "Raman", "gruneisen_parameter": 2.0, "slope_cm-1_per_GPa": 3.6, "kinetic_energy_and_motion": "Bi 74%, Ba 25%"}, {"frequency_cm-1": 72, "symmetry": "Eu", "allowed_in": "infrared", "gruneisen_parameter": 1.2, "slope_cm-1_per_GPa": 2.2, "kinetic_energy_and_motion": "Ba 73%, Bi 27%"}, {"frequency_cm-1": 75, "symmetry": "Eg", "allowed_in": "Raman", "gruneisen_parameter": 1.5, "slope_cm-1_per_GPa": 2.9, "kinetic_energy_and_motion": "Ba 69%, Bi 31%"}, {"frequency_cm-1": 79, "symmetry": "A2u", "allowed_in": "infrared", "gruneisen_parameter": 4.2, "slope_cm-1_per_GPa": 8.4, "kinetic_energy_and_motion": "Ba 72%, Bi 18%"}, {"frequency_cm-1": 84, "symmetry": "A2u", "allowed_in": "infrared", "gruneisen_parameter": 1.8, "slope_cm-1_per_GPa": 3.7, "kinetic_energy_and_motion": "Ba 51%, Bi 48%"}, {"frequency_cm-1": 86, "symmetry": "A1g", "allowed_in": "Raman", "gruneisen_parameter": 3.0, "slope_cm-1_per_GPa": 6.5, "kinetic_energy_and_motion": "Ba 61%, Bi 35%"}, {"frequency_cm-1": 104, "symmetry": "A1g", "allowed_in": "Raman", "gruneisen_parameter": 1.8, "slope_cm-1_per_GPa": 4.7, "kinetic_energy_and_motion": "Ba 89%"}, {"frequency_cm-1": 107, "symmetry": "Eu", "allowed_in": "infrared", "gruneisen_parameter": 0.5, "slope_cm-1_per_GPa": 1.4, "kinetic_energy_and_motion": "Ba 97%"}, {"frequency_cm-1": 111, "symmetry": "Eg", "allowed_in": "Raman", "gruneisen_parameter": 0.8, "slope_cm-1_per_GPa": 2.1, "kinetic_energy_and_motion": "Ba 98%"}, {"frequency_cm-1": 113, "symmetry": "A2u", "allowed_in": "infrared", "gruneisen_parameter": 1.2, "slope_cm-1_per_GPa": 3.5, "kinetic_energy_and_motion": "Ba 97%"}, {"frequency_cm-1": 116, "symmetry": "Eu", "allowed_in": "infrared", "gruneisen_parameter": 0.7, "slope_cm-1_per_GPa": 2.1, "kinetic_energy_and_motion": "Ba 98%"}, {"frequency_cm-1": 170, "symmetry": "A2u", "allowed_in": "infrared", "gruneisen_parameter": 0.82, "slope_cm-1_per_GPa": 3.5, "kinetic_energy_and_motion": "O 85%; stretches Ba–O"}, {"frequency_cm-1": 181, "symmetry": "A1g", "allowed_in": "Raman", "gruneisen_parameter": 0.85, "slope_cm-1_per_GPa": 3.9, "kinetic_energy_and_motion": "O 88%; stretches Ba–O"}, {"frequency_cm-1": 203, "symmetry": "Eu", "allowed_in": "infrared", "gruneisen_parameter": 2.54, "slope_cm-1_per_GPa": 13.1, "kinetic_energy_and_motion": "O 96%; stretches Ba–O"}, {"frequency_cm-1": 204, "symmetry": "Eg", "allowed_in": "Raman", "gruneisen_parameter": 2.51, "slope_cm-1_per_GPa": 13.0, "kinetic_energy_and_motion": "O 96%; stretches Ba–O"}, {"frequency_cm-1": 228, "symmetry": "Eu", "allowed_in": "infrared", "gruneisen_parameter": 2.27, "slope_cm-1_per_GPa": 13.2, "kinetic_energy_and_motion": "O 95%; stretches Ba–O"}, {"frequency_cm-1": 255, "symmetry": "A2u", "allowed_in": "infrared", "gruneisen_parameter": 1.58, "slope_cm-1_per_GPa": 10.2, "kinetic_energy_and_motion": "O 99%; stretches Ba–O"}], "bulk_modulus_GPa": 39, "percent_change_of_axes_for_1_percent_of_volume": {"a": 0.3, "c": 0.4}}, "ground_state": {"method": "r²SCAN+rVV10", "program": "dft", "energy_above_hull_meV_per_atom": 20, "magnetic_order": "none"}, "notes_on_the_results": {"notes": ["If it's really a metal, free electrons largely hide the infrared lines.", "A separate calculation of its harmonic spectrum, by frozen waves, found no imaginary mode at its own wavevectors."]}, "run_times": {"this_property": ["r²SCAN+rVV10 relaxation in a fixed cell, 7 runs (17 atoms, 243 k-points): from 16 s (2 steps) to 57 s (5 steps) on 16 vCPUs, summing to 4.0 min.", "r²SCAN+rVV10 finite-difference Γ-point phonons with their ground state, 3 runs (17 atoms, 243 k-points): 21 to 35 min each on 16 vCPUs, summing to 86 min.", "Together these used 24 vCPU-hours."]}}